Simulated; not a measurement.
{"property": "migration barrier of a dopant or an impurity", "host": "TiO2", "host_structure": "rutile", "guest": "Mg", "defect": "interstitial Mg", "charge": 2, "unpaired_electrons": 0, "choice_of_charge": "Only this charge was tried. It needn't be the stable one at a given Fermi level.", "definition": "The highest point of the lowest path that was found on which the guest can travel without end in at least one direction, counted from the defect's lowest form (a form is a relaxed local minimum), at a fixed charge and spin. As for diffusion in equilibrium, the path needn't pass through that form, though a guest that starts there has to get out of it first. The guest may take a host atom's site while that atom stays beside it (within 3.3 Å for the lowest form, unless the path has a lower one, and about 4.5 Å on the way, or 0.3 Å more in the larger cell). It leaves out the energy to form the defect, and any trapping at others.", "method": "Plane-wave PAW DFT in our DFT code, on the host's r²SCAN lattice, with the supercell fixed and all atoms free. Forms were relaxed from many starts and joined by climbing-image elastic bands, in r²SCAN at 420 eV, in 72 sites with one mean-value k-point. The search then went on from its low forms and hops in 270 sites with one mean-value k-point. In all it took 68 relaxations and 48 bands in r²SCAN. r²SCAN's barrier is from single points on the deciding structures, at 520 eV with 2×2×2 k-points. HSE06's adds to each of those the change from r²SCAN to HSE06 in the 72-site cell, where both relaxed the forms and the bands. HSE06 had no search of its own. The barrier has no spin polarisation. Single points at 420 eV, with the searches' k-points, then tested the lowest form and the highest saddle against r²SCAN's triplet and, if that lay under 2.5 eV above, against a start with opposite spins. Warnings about magnetism can come from those. A charged cell has a uniform background, and no correction, which would nearly cancel in a barrier. There is no zero-point, thermal, spin–orbit or added dispersion term.", "known_errors": "Against measured barriers of interstitials, r²SCAN missed 13 in covalent semiconductors, mostly silicon, by 0.11 eV on average (at worst 0.75 too low); 5 of H, Li and He in TiO₂, SnO₂ and In₂O₃ by 0.42 eV on average (at worst 1.15 too low); and 10 loosely measured ones, most in nitrides, by 0.43 eV on average (at worst 1.15 too low). HSE06 did about as well. None was of a halogen or in HfO₂, ZrO₂ or Al₂O₃, and a measured barrier can include trapping or be along a harder direction. The search can miss a lower form or path. A second one, with other random starts and twice the effort, moved 3 of 97 barriers by over 0.1 eV. VASP, on the same structures, came within 0.02 eV of 18 r²SCAN barriers of closed-shell defects in hosts with a gap, on average, and 0.11 at worst.", "migration_barrier_eV": {"r2SCAN": 0.38, "HSE06": 0.37}, "r2SCAN_barrier_is_for_travel": "along [0 0 1]", "directions": {"about": "These are r²SCAN's as relaxed, and those by extent count from form A. Directions and planes are in the conventional cell, and stand for their equivalents, which together may span more dimensions than one path does. All but the lowest had a lighter search, and so are upper bounds.", "r2SCAN_barriers_by_extent_of_travel_eV": {"along [0 0 1]": 0.38, "in all three dimensions": 0.79}}, "path": {"about": "Structures and energies here are r²SCAN's as relaxed, before the final single points, and energies count from form A. A letter stands for all of a form's copies by symmetry, and a hop may be taken either way. Up to five of the lowest forms are listed, with those on the path. Other atoms than those named may lie well off their sites.", "forms": {"A": {"r2SCAN_energy_eV": 0.0, "is": "Mg between the sites. Nearest to the guest are 6 O at 1.88 to 2.07 Å."}, "B": {"r2SCAN_energy_eV": 0.34, "is": "Mg 0.4 Å from a site of Ti, with a displaced Ti atom 2.6 Å from it. Nearest to the guest are 3 O at 1.92 to 1.93 Å and 3 O at 2.24 to 2.25 Å."}, "C": {"r2SCAN_energy_eV": 0.41, "is": "Mg on a site of Ti, with a displaced Ti atom 2.8 Å from it. Nearest to the guest are 6 O at 1.98 to 2.19 Å."}}, "hops": [{"hop": 1, "between": ["A", "A"], "largest_moves": "Mg by 1.5 Å", "r2SCAN_energies_along_it_eV": [0.0, 0.17, 0.38, 0.18, 0.01], "is_the_highest": true}], "a_sequence_of_hops_that_repeats": [1], "at_the_highest_saddle": "Nearest to the guest are 4 O at 1.89 Å."}, "r2SCAN_as_relaxed_by_sites_in_the_supercell_eV": {"72": 0.44, "270": 0.38, "72, for the larger cell's form and saddle": 0.44}, "structures": {"about": "The cells are the host's r²SCAN ones. The atoms are those within 4.5 Å of the guest, in Å from it, as r²SCAN relaxed them. The saddle needn't lie beside the lowest form.", "space_group": "P4_2/mnm (136)", "conventional_cell_ang": [[4.597, 0.0, 0.0], [0.0, 4.597, 0.0], [0.0, 0.0, 2.953]], "supercell_ang": [[13.791, 0.0, 0.0], [0.0, 13.791, 0.0], [0.0, 0.0, 14.767]], "lowest_form": ["Mg 0.00 0.00 0.00", "O -1.01 -1.58 0.01", "O 1.01 1.58 0.01", "O -1.34 0.79 -1.36", "O 1.34 -0.79 -1.36", "O -1.34 0.79 1.37", "O 1.34 -0.79 1.37", "Ti 2.66 0.04 0.00", "Ti -2.66 -0.04 0.00", "Ti 0.06 2.50 -1.48", "Ti -0.06 -2.50 -1.48", "Ti -0.07 -2.50 1.49", "Ti 0.07 2.50 1.49", "O -0.92 3.22 0.00", "O 0.92 -3.22 0.00", "O 0.89 1.42 -2.93", "O -0.89 -1.42 -2.93", "O -0.89 -1.42 2.94", "O 0.89 1.42 2.94", "Ti -2.17 0.04 -2.90", "Ti 2.17 -0.04 -2.90", "Ti -2.17 0.05 2.91", "Ti 2.17 -0.05 2.91", "O 3.25 0.89 -1.53", "O -3.25 -0.89 -1.53", "O -3.25 -0.89 1.54", "O 3.25 0.89 1.54", "O -3.75 1.41 0.00", "O 3.75 -1.41 0.00", "O 1.40 3.77 -1.49", "O -1.40 -3.77 -1.49", "O -1.40 -3.77 1.49", "O 1.40 3.77 1.49", "O -0.92 3.20 -2.95", "O 0.92 -3.20 -2.96", "O 0.92 -3.20 2.96", "O -0.92 3.20 2.96"], "highest_saddle": ["Mg 0.00 0.00 0.00", "O 1.49 -0.93 0.70", "O -1.49 0.93 0.70", "O -0.93 -1.49 -0.70", "O 0.93 1.49 -0.70", "O 0.84 1.39 2.12", "O -0.85 -1.39 2.12", "O 1.39 -0.85 -2.13", "O -1.39 0.85 -2.13", "Ti 0.00 -2.63 0.76", "Ti 0.00 2.63 0.76", "Ti -2.63 0.00 -0.76", "Ti 2.63 0.00 -0.76", "Ti 2.32 -0.07 2.20", "Ti -2.32 0.07 2.20", "Ti 0.07 2.32 -2.20", "Ti -0.07 -2.32 -2.20", "O 3.24 0.91 0.77", "O -3.24 -0.91 0.77", "O -0.91 3.24 -0.77", "O 0.91 -3.24 -0.77", "O 1.39 -0.89 3.68", "O -1.39 0.89 3.68", "O -0.89 -1.39 -3.68", "O 0.89 1.39 -3.68", "O 0.90 -3.23 2.26", "O -0.90 3.23 2.26", "O 3.23 0.90 -2.27", "O -3.23 -0.90 -2.27", "O 1.40 3.78 0.74", "O -1.40 -3.78 0.74", "O -3.78 1.40 -0.75", "O 3.78 -1.40 -0.75", "Ti 0.06 2.20 3.65", "Ti -0.07 -2.20 3.65", "Ti 2.20 -0.07 -3.66", "Ti -2.20 0.07 -3.66"]}, "warnings_in_any_run_including_those_set_aside": {"cutoff_below_recommended": "The cutoff of 420 eV is below the recommended 500 eV.", "neb_end_point": "The last end point is at least 0.012 eV higher than another geometry on the same side of the energy maximum, so the barrier from this end point is underestimated.", "lost_moment": "An atom or the cell lost its initial magnetic moment.", "no_starting_moments": "The calculation may have missed a lower-energy magnetic state."}, "run_times": ["a first look at one charge, with several r²SCAN relaxations side by side, in our DFT code (73 atoms): 100 s on 16 vCPUs (AMD EPYC).", "a stretch of the search, which is many r²SCAN relaxations and elastic bands, in our DFT code, 3 runs (73 to 271 atoms): 2,022 to 6,852 s each on 16 vCPUs (AMD EPYC).", "r²SCAN single point, in our DFT code, 2 runs (73 atoms): 13 to 16 s each on 16 vCPUs (AMD EPYC).", "r²SCAN single point, at the higher cutoff and on the finer mesh, in our DFT code, 2 runs (271 atoms): 315 to 325 s each on 16 vCPUs (AMD EPYC).", "relaxations in r²SCAN and then in HSE06, in our DFT code (73 atoms): 61 s on 16 vCPUs (AMD EPYC).", "elastic bands in r²SCAN and then in HSE06, with their ends' relaxations, in our DFT code (73 atoms): 266 s on 16 vCPUs (AMD EPYC).", "HSE06 single point, in our DFT code (73 atoms): 39 s on 16 vCPUs (AMD EPYC).", "r²SCAN single points that test a closed shell against spin-polarised states, in our DFT code, 3 runs (73 to 271 atoms): 28 to 679 s each on 16 vCPUs (AMD EPYC)."]}